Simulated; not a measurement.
{"formula": "Ba3Cr2O7", "space_group": "P-1", "property": "orbital make-up of the electronic states", "method": {"name": "r²SCAN+U (U = 1 eV on Cr), with Löwdin's projections of the states", "program": "our DFT code", "known_error": "In our tests on eleven compounds of Cr to Ni, VASP's U, which acts on other orbitals than our DFT code's, gave the d states 1 to 9 points more of the valence edge, in one made the lowest empty state another band's, and moved the d states' centre up by up to 0.4 eV and the anion's p down by up to 0.6 in the five where those were compared, while another choice of orbitals often changes a share by 10 to 60% of itself."}, "notes": ["Our DFT code projects the states on free atoms' orbitals, made orthogonal by Löwdin's method, and our own script averages over energy, so counts and shares are approximate.", "A shell's centre is the mean energy of the middle 80% of its filled states, over all its element's atoms, and its marks are the means around their 10% and 90% points. Its count includes its share of the bonds, so a formally empty shell has one too.", "What a shell has below the lowest energy that is counted, as in the 2s bands of N, O and F, is left out, so its count can be short.", "Energies are from the valence-band top, and states are counted down to −12 eV, or −17 for Ba 5p. A shell may have gaps between its marks, so its centre is a mean and needn't be a level. Weight in a distant band can pull a mark far out, and the centre too.", "The U lowers the filled states of the shell that it acts on and raises the empty ones, so these figures depend on its size.", "The shares of the highest filled and the lowest empty state are means over any states that are degenerate with them. Those within 0.3 eV can differ, since a flatter band nearby can outweigh that state.", "The rest of the states lies in shells that aren't named, such as most elements' outer s, or in no orbital, as between the atoms. Most metals' empty p shells aren't projected on, so their neighbours' counts and shares take in part of that weight.", "The empty d shell of Ba is projected on for the shares, and not for the counts.", "The d shell of Ba is wide enough to take in part of the neighbours' states, so its weight in the filled states can be too high.", "These states are calculated without spin–orbit coupling, which would split Ba 5p.", "The remaining notes are on the crystal's structure and ground state.", "r²SCAN+U can choose the wrong magnetic order, or give one to a crystal that really has none.", "With a U, an order of the d orbitals can distort a crystal far more than it really does."], "caution": "The crystal's structure or ground state is in some doubt; see the notes after the results.", "values": {"filled_shells": {"Ba 5p": {"electrons_per_atom": 5.8, "centre_eV": -10.89, "lower_mark_eV": -11.5, "upper_mark_eV": -8.9}, "Cr 3d": {"electrons_per_atom": 4.0, "centre_eV": -3.11, "lower_mark_eV": -4.8, "upper_mark_eV": -0.3}, "O 2p": {"electrons_per_atom": 5.1, "centre_eV": -2.56, "lower_mark_eV": -4.8, "upper_mark_eV": -0.8}}, "shares_within_0.3_eV_of_the_valence_band_top_percent": {"O 2p": 49, "Cr 3d": 44, "Ba 5d": 4, "the rest": 4}, "shares_within_0.3_eV_of_the_conduction_band_bottom_percent": {"Cr 3d": 50, "O 2p": 42, "Ba 5d": 4, "the rest": 4}, "shares_of_the_highest_filled_state_percent": {"O 2p": 51, "Cr 3d": 41, "Ba 5d": 5, "the rest": 3}, "shares_of_the_lowest_empty_state_percent": {"Cr 3d": 51, "O 2p": 41, "Ba 5d": 5, "the rest": 3}}, "structure": {"cell": {"a": 4.022, "b": 7.926, "c": 10.769, "alpha": 100.82, "beta": 100.67, "gamma": 90.12}, "sites": [["Ba", "2i", 0.317, 0.1615, 0.6383], ["Ba", "2i", 0.3184, 0.6621, 0.6377], ["Ba", "2i", 0.4989, 0.2574, 0.9994], ["Cr", "2i", 0.0966, 0.5377, 0.1901], ["Cr", "2i", 0.105, 0.0358, 0.1832], ["O", "1a", 0, 0, 0], ["O", "1c", 0, 0.5, 0], ["O", "2i", 0.0927, 0.3047, 0.1862], ["O", "2i", 0.0946, 0.7981, 0.186], ["O", "2i", 0.1764, 0.0939, 0.3627], ["O", "2i", 0.1849, 0.5974, 0.3694], ["O", "2i", 0.4039, 0.4553, 0.8085], ["O", "2i", 0.4181, 0.9558, 0.8149]], "relaxed_in": "r²SCAN+U (U = 1 eV on Cr)", "starting_structure": "a guess, made by putting other elements into a structure that a learned potential had relaxed, and scaling its cell"}, "ground_state": {"method": "r²SCAN+U", "program": "our DFT code", "energy_above_hull_meV_per_atom": 89, "magnetic_order": "antiferromagnetic"}, "notes_on_the_results": {"notes": ["The highest energy at which Ba 5p holds most of the states is −10.18 eV, and the next band begins 4.45 eV above that.", "The remaining notes are on the crystal's structure and ground state.", "The crystal's relaxation began in space group I4/mmm with 12 atoms in the primitive cell, and didn't keep that symmetry.", "The pattern of the opposed spins is in doubt, since the order that was lowest in rougher runs seems to lack a change of structure by which the ground state gained.", "Against the structure on which the magnetic orders were first compared, the lowest one's relaxation strains the crystal by up to 1.5% and shifts atoms by up to 0.10 Å.", "The electrons with a U may settle in several states, and this is the lowest that a search found in this cell.", "In our tests on oxides of tetravalent or pentavalent Cr, so narrow a gap in r²SCAN with a U was typically a quarter of HSE06's. So it may be several times too narrow, though the only one that we could set against measurement was too wide."]}, "run_times": {"this_property": ["Our DFT code, r²SCAN+U single point with density of states, 2 runs (48 atoms, 60 k-points, 336-point k-mesh for the density of states, spin-polarised): 7.2 to 9.0 min each on 16 vCPUs (AMD EPYC).", "Of these, the runs added for the analysis of the shells (methods run: r²SCAN+U) used 2.4 vCPU-hours.", "Of these, the runs added for the analysis of the band edges (methods run: r²SCAN+U) used 1.9 vCPU-hours.", "A calculation may also rest on runs that weren't added for it."]}}